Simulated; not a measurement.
{"formula": "CrSnO4", "space_group": "I-4m2", "property": "optical response and colour of a metal", "method": {"name": "r²SCAN+U (U = 1 eV on Cr)", "program": "dft", "known_error": "In our tests on 21 metals, its reflectance near 633 nm missed the measured one by 4 percentage points in the median, but by 19 to 28 in copper, TiN and AuAl₂, and in an earlier test by 38 in VN."}, "notes": ["The spectrum is that of independent particles, without local fields or spin–orbit coupling. The free electrons' damping isn't calculated, but taken as 0.1 eV. The transitions between bands are smeared by 0.1 eV, and their lifetimes, which would smooth peaks and dips, are left out.", "A reflectance is a flat surface's at normal incidence, and the colour is that of its mirror reflection in daylight. They and ε are means over polarisations. The film is free-standing and has that mean ε, and the sunlight is AM1.5G. The sphere is far smaller than the wavelength, and a value for a range is a mean over photon energy. The dip is the lowest clear local minimum from 390 to 750 nm, and its place is only rough.", "These are the figures of the magnetic order that is given, and can change much with that order. The plasma energy and colour can be far off if the moments are false.", "The remaining notes are on the crystal's structure and ground state.", "r²SCAN+U can choose the wrong magnetic order, or give one to a crystal that really has none."], "caution": "Some of these results are doubtful; see the notes after them.", "structure": {"cell": {"a": 3.8, "c": 10.064}, "sites": [["Cr", "2a", 0, 0, 0], ["Sn", "2c", 0, 0.5, 0.25], ["O", "4e", 0, 0, 0.1927], ["O", "4f", 0, 0.5, 0.035]], "relaxed_in": "r²SCAN+U (U = 1 eV on Cr)", "starting_structure": "a calculated one from the Alexandria database"}, "values": {"unscreened_plasma_energy_of_free_electrons_eV": null, "polarisation_of_plasmon_and_onset": "none, as they are those of the mean ε", "lowest_plasmon_eV": null, "interband_onset_eV": null, "reflectance_percent": {"450 nm": 15, "550 nm": 14, "633 nm": 10, "650 nm": 12}, "permittivity_at_633_nm": {"ε1": 2.7, "ε2": 1.1}, "dip_in_reflectance": {"wavelength_nm": 620, "reflectance_percent": 9}, "interband_ε2": {"0.5 eV": 7.6, "0.75 eV": 13, "1 eV": 4.1, "1.25 eV": 4.4, "1.5 eV": 5.0, "2 eV": 0.91, "3 eV": 1.2, "5 eV": 5.1}, "colour_CIELAB": {"L*": 44, "a*": -12, "b*": -6, "C*": 13}, "sunlight_absorbed_by_an_opaque_piece_percent": 79, "daylight_through_a_10_nm_film_percent": 86, "width_of_hyperbolic_range_eV": 0.0, "absorption_of_a_small_sphere_in_water_um2_per_um3": {"400 to 700 nm": 8.3, "700 to 1350 nm": 9.7}, "mean_interband_ε2_from_800_to_2500_nm": 6.9}, "ground_state": {"method": "r²SCAN+U", "program": "dft", "energy_above_hull_meV_per_atom": 162, "magnetic_order": "ferromagnetic", "kind_of_order_is_decided_in_this_method": false}, "notes_on_the_results": {"notes": ["In this method it is a semimetal, whose few free carriers depend on how the Fermi level is smeared. Their plasma energy comes out about 0.7 eV (0.9 across c and 0.2 along c), which is too rough to count as a value, and the plasmon gets none either.", "Up to 8 eV, the mean ε₂ of the transitions between bands has local peaks of 14 at 0.7 eV, 3.7 at 2.6 eV, 5.6 at 4.8 eV and 4.7 at 7.2 eV. It is already over 1 at 0.3 eV, the lowest energy that is looked at, so no onset is given. But it falls under 1 higher up. Counting only energies below 5 eV, it stays there longest from 1.98 eV, and that stretch ends at 2.34 eV.", "At 633 nm, depending on the polarisation, it reflects 8% across c and 14% along c, a contrast of 6 points.", "Between 0.5 and 5 eV, a small sphere of it in water absorbs with its most prominent peak at 1.72 eV, where its cross-section for each volume is 18 μm² per μm³ and ε is −0.05 + 3.9i for the polarisation that absorbs most. By 5 eV that cross-section has risen further, to 39. The sphere's plasmon needs ε₁ near −3.5 and a small ε₂.", "From 0.76 eV to 0.96 eV, ε₁ is negative for one polarisation and positive for another, and that is the widest of several such stretches. But to count as hyperbolic it has to be larger in size than ε₂ in both, and no such range is 0.05 eV wide. Within that stretch it comes nearest at 0.84 eV, where ε is −2.6 + 12i across c and 4.7 + 0.19i along c.", "The remaining notes are on the crystal's structure and ground state.", "Another structure of this formula, one from Alexandria in space group P2_1/c, lies 93 meV per atom below the crystal.", "The magnetic order is undecided, since the lowest states are too close to rank with confidence.", "The Cr ions lie on a symmetry axis and, by a rough count from the net moment, may have their d level partly filled, and no run started from a Jahn–Teller distortion that alternates from ion to ion. So r²SCAN+U could have missed a gap that needs such a distortion, or an order of the orbitals or charges.", "The crystal comes out as a metal with its U, which suits insulators: a U favours moments, and an order of charges or orbitals that would open a gap can be missed."]}, "run_times": {"this_property": ["r²SCAN+U single point with independent-particle optics (6 atoms, 1,200 k-points, 300-point k-mesh for the optics, 57 bands, k·p interpolation between the k-points, spin-polarised): 50 s on 4 vCPUs (Intel Xeon)."]}}